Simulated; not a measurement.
{"material": "amorphous Co₆₅B₁₅Hf₁₄Cr₆", "nominal_atomic_percent": {"B": 15.0, "Co": 65.0, "Cr": 6.0, "Hf": 14.0}, "how_its_cells_were_made": "The learned potential PET-OMat-S 1.0 cooled 4 melts of about 100 atoms (starting temperature 3800 to 4200 K) at 100 to 120 K/ps, with its pressure corrected to DFT's, to 45% of their starting temperature, and then to 300 K in a few ps. VASP, in r²SCAN at one k-point, with collinear spin from a ferromagnetic start, then relaxed each glass's atoms and volume at 0 K. So fast a quench leaves more disorder than a real glass has, and the composition may really crystallise or unmix.", "cell": "Number 3 of 3. One cell's values scatter about the glass's.", "atoms_in_the_cell": {"B": 15, "Co": 65, "Cr": 6, "Hf": 14}, "structure": {"method": "A learned potential's quench, relaxed in r²SCAN by VASP.", "cubic_cell_side_angstrom": 10.477, "positions_angstrom": {"B": [[5.05, 1.4, 9.85], [1.24, 0.44, 8.72], [4.14, 8.26, 3.42], [5.16, 3.52, 4.86], [6.3, 6.16, 0.22], [6.14, 7.75, 5.7], [6.66, 4.38, 7.57], [8.86, 8.86, 1.78], [8.52, 9.13, 7.16], [4.51, 10.35, 6.91], [1.43, 7.27, 10.43], [0.03, 3.9, 2.03], [9.72, 5.66, 8.51], [8.1, 8.8, 8.86], [8.25, 3.32, 10.12]], "Co": [[9.52, 4.63, 0.49], [1.12, 6.06, 4.46], [0.95, 5.48, 9.56], [6.39, 2.43, 3.6], [10.19, 9.58, 8.42], [6.69, 2.77, 6.1], [3.89, 10.17, 0.18], [5.01, 4.7, 6.47], [9.29, 6.21, 5.11], [4.56, 8.92, 5.56], [7.97, 0.27, 8.29], [1.26, 3.54, 0.39], [6.7, 7.34, 9.12], [3.32, 0.76, 8.61], [5.28, 5.41, 8.96], [4.68, 4.34, 2.96], [8.8, 7.18, 7.68], [7.78, 5.11, 9.2], [5.31, 6.62, 2.28], [4.69, 7.07, 7.32], [7.45, 5.44, 1.66], [0.91, 5.99, 1.49], [0.14, 7.96, 5.98], [4.0, 2.14, 3.83], [2.77, 7.91, 1.43], [9.51, 5.44, 2.88], [4.79, 6.55, 4.78], [10.03, 0.12, 2.14], [2.66, 6.64, 6.16], [3.05, 6.31, 3.19], [1.43, 0.98, 6.65], [8.08, 8.1, 5.48], [1.54, 2.49, 8.64], [6.97, 8.01, 1.15], [1.89, 1.11, 0.19], [5.32, 3.08, 8.49], [4.44, 9.08, 8.48], [8.62, 9.77, 0.04], [2.41, 8.31, 4.4], [8.15, 7.3, 3.06], [2.11, 9.19, 9.68], [4.98, 1.28, 1.42], [0.62, 2.07, 2.43], [1.77, 4.26, 2.94], [4.99, 9.15, 1.83], [6.23, 8.39, 3.76], [7.66, 2.73, 8.32], [7.13, 1.56, 10.26], [3.54, 2.85, 10.0], [1.1, 3.38, 6.48], [0.37, 9.01, 0.63], [9.56, 10.18, 5.94], [9.97, 3.71, 8.87], [5.79, 0.85, 8.03], [6.88, 6.22, 6.84], [6.51, 8.85, 7.36], [1.71, 2.12, 4.47], [0.69, 7.45, 8.39], [0.82, 10.31, 4.49], [0.49, 5.58, 6.85], [3.1, 0.22, 5.04], [8.74, 9.55, 3.84], [2.95, 7.06, 8.98], [10.44, 4.0, 4.55], [4.98, 0.06, 3.66]], "Cr": [[8.39, 3.0, 1.93], [4.75, 7.63, 10.39], [6.25, 9.76, 10.01], [3.01, 2.63, 1.79], [3.05, 4.38, 5.0], [8.71, 4.42, 6.73]], "Hf": [[2.44, 10.36, 2.45], [7.26, 0.26, 2.13], [2.26, 9.11, 7.06], [9.08, 1.78, 4.24], [6.79, 0.14, 5.57], [0.27, 8.02, 3.11], [2.91, 4.7, 8.02], [9.18, 7.1, 0.01], [5.88, 3.64, 0.61], [7.02, 5.1, 4.3], [3.91, 2.19, 6.47], [9.88, 1.46, 10.33], [9.64, 1.8, 7.22], [3.25, 5.33, 0.66]]}}, "density": {"method": "The volume that VASP's r²SCAN gave after the learned potential's quench.", "known_error": "Against 31 measured amorphous metals it was 3% high on average, and its root-mean-square error in a change was 9%.", "g_per_cm3": 9.83}}